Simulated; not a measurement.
{"property": "binding of a point defect to a dislocation", "host": "Si", "host_structure": "diamond-cubic", "dislocation": "Frank partial of interstitial type", "burgers_vector": "1/3⟨111⟩, 3.14 Å long", "line": "⟨110⟩", "fault_plane": "{111}", "form": "5/7 ring, with every atom fourfold (rings as seen along the line)", "defect": "interstitial Ar", "series": ["Interstitials at the Frank partial of interstitial type in Si, by defect", "Interstitial Ar at the dislocations of Si, by dislocation", "Interstitial Ar at the Frank partial of interstitial type in diamond-cubic elements, by host"], "definition": "The defect's energy in the perfect crystal less that at its best place found at the core, each over the same cell without it, so that a positive value means attraction. The defect is defined by the atoms added and removed, and may take any shape. The main value has the Fermi level at the middle of each method's own gap, and on each side the charge that HSE06 makes stable there, among those found. The cores' own bands keep their filling.", "cell": "A periodic cell of 624 atoms, 15.4 Å long along the line, has two straight dislocations of opposite sign, joined by a ribbon of extrinsic stacking fault. Each lies 19 Å from the nearest other, and the cell was strained to cancel its mean stress, except along the line. One dislocation takes the defect.", "method": "Plane-wave PAW DFT in our DFT code, at 0 K, with no vibrations or spin–orbit coupling. Every run has a cutoff of 330 eV (the middle of its fade, and below the program's default for many elements) and Gaussian smearing of 0.01 eV. r²SCAN relaxed the structures, at its own lattice. The values in HSE06 and a dielectric-dependent r²SCAN hybrid (8.5% exact exchange, which is 1/ε∞ in r²SCAN) are single points on those. Each supercell's energy follows our DFT code's search for lower electronic states, magnetic ones included. The reference is a perfect supercell of 576 atoms with the same length along the line. Forces are under 0.02 eV/Å, at the k-point (¼, ¼, ¼). Charged cells have Kumagai and Oba's correction, with r²SCAN's static permittivity (a mean of 11.7), and the two cells are aligned by the potential at the atoms farthest from the cores. A charge counts only where our own test finds its carriers bound to the defect, and not spread through the cell or along a core. A carrier that only a hybrid's own relaxation would trap is missed.", "search": "At the core the learned potential PET-MAD made 96 relaxations, from unlike hollows and other places and from random leaps. At each charge of the main search another learned potential relaxed 76 starts. DFT relaxed 12 structures: the lowest of those, and at other charges its own lowest. The perfect crystal was searched likewise, with 14 in DFT.", "known_errors": "This kind of calculation missed its small check against measurements. In Si, r²SCAN binds neutral O 44% and neutral B 90% more strongly than measured, and neutral Au 53% more weakly, though measurements average over sites. A weaker check of sites, mostly against images of nitride alloys, passed with 9 of 10: in eight cases in GaN, AlN and diamond (four from one experiment) r²SCAN puts the solute on the observed side of the core, as its size alone would, and in GaN it picks the dislocation that gathers more Al, but not the one that gathers more Mg. Binding energies in other hosts, and the charge levels, are unchecked. In 15 repeats, a cell with 1.8 times the atoms changed r²SCAN's binding by 0.025 eV (3%) on average, and by up to 0.08 eV (20%) for a charged dopant in GaAs. In 5, a longer line changed it by 0.016 eV (1%) on average. In 29 random cases, two searches from different seeds, one twice as wide and neither with exchanges of atoms, gave main values within 0.05 eV in 25. For a vacancy and an interstitial in SiC they differed by 0.6 and 0.7 eV (19 and 66%). In 6 cases the energy at some charge differed by over 0.1 eV, so the other charges and the levels are less sure. On 67 bindings in 14 semiconductors, r²SCAN in VASP differed by 0.024 eV (2%) on average, and at most by 0.18 eV (43%), for Cu in InP. That leaves out five in which VASP ended in another spin state, and those in which it gave no value. In 58 tests of r²SCAN, PBEsol and RPBE on small cells, these settings gave forces within 0.5% of those at 600 eV with the default cores.", "charge": {"at_the_core": 0, "in_the_perfect_crystal": 0}, "binding_energy_eV": {"r²SCAN": 3.21, "HSE06": 2.92, "dielectric-dependent r²SCAN hybrid": 3.14}, "agreement": "All find attraction. They span 0.29 eV, or 9% of their mean size.", "by_charge": {"+2": {"r²SCAN at the core": "leaves holes in a band", "r²SCAN in the perfect crystal": "4 Si at 2.40–2.95 Å, 0.0 μB, and metastable, as freeing carriers to a band gains 0.12 eV"}, "+1": {"r²SCAN at the core": "7 Si at 2.66–3.30 Å, 1.0 μB, but not stable while the clean core is neutral, so the core itself may hold these carriers", "r²SCAN in the perfect crystal": "3 Si at 2.34–2.90 Å, 1.0 μB"}, "0": {"r²SCAN at the core": "12 Si at 2.84–3.54 Å, 0.0 μB", "r²SCAN in the perfect crystal": "10 Si at 2.55–2.83 Å, 0.0 μB", "binding_eV": {"r²SCAN": 3.21, "HSE06": 2.92}}, "−1": {"r²SCAN at the core": "13 Si at 2.86–3.55 Å, 1.0 μB", "r²SCAN in the perfect crystal": "5 Si at 2.55–3.11 Å, 1.0 μB", "binding_eV": {"r²SCAN": 3.5, "HSE06": 3.42}}, "−2": {"r²SCAN at the core": "leaves electrons in a band", "r²SCAN in the perfect crystal": "8 Si at 2.70–3.20 Å, 0.0 μB, and metastable, as freeing carriers to a band gains 0.11 eV"}}, "charge_levels": {"about": "Transitions between the charges that count, in eV above the perfect crystal's valence edge, so with no shallow, hydrogen-like ones. HSE06 has only the charges that r²SCAN makes stable, or nearly so, in or near its gap, at the core or in the crystal. The core's are given only within the window in which the clean core stays neutral, as judged by the clean array's bands and by opening a bond to trap two carriers.", "r²SCAN": {"crystal's_gap": 0.77, "in_the_perfect_crystal": {"+1/0": 0.21, "0/−1": 0.75}, "window": [0.16, 0.42], "at_the_core": "none found", "binding_eV_with_the_Fermi_level_at_the_window's_ends": [3.16, 3.21]}, "HSE06": {"crystal's_gap": 1.15, "in_the_perfect_crystal": {"+2/+1": 0.14, "+1/0": 0.29}, "window": [0.19, 0.8], "at_the_core": {"0/−1": 0.71}, "binding_eV_with_the_Fermi_level_at_the_window's_ends": [2.82, 3.0]}}, "by_place": {"about": "r²SCAN's binding at each unlike place that it relaxed, with the charge 0 there and in the perfect crystal.", "columns": ["x from the core's middle (Å)", "y", "the clean site's volume (% over the crystal's)", "nearest atoms", "binding (eV)"], "rows": [[-2.7, 0.0, 6.4, "12 Si at 2.84–3.54 Å", 3.21], [-1.1, -2.2, 2.5, "9 Si at 2.82–3.48 Å", 2.69], [0.2, -2.4, 2.0, "11 Si at 2.67–3.30 Å", 2.64], [-2.5, 1.2, 3.8, "5 Si at 2.70–3.29 Å", 2.55]]}, "structures_in_r²SCAN": {"about": "Of the main states. Atoms are given in Å from the guest, with z along the line, and at the core y normal to {111}. The crystal's nearest neighbours are 2.36 Å apart. An interstitial's clean site is the six nearest atoms of the clean cell. A Löwdin charge depends on its basis, and suits only a comparison of the two places.", "clean_core": {"period_ang": 3.85, "in_7.70_ang_of_line": {"rings_of_3_4_5_or_7_atoms": {"5": 4, "7": 6}, "atoms_without_their_four_usual_neighbours": {}}, "shortest_and_longest_bonds_ang": {"Si–Si": [2.26, 2.54]}, "least_and_greatest_bond_angle_deg": [86, 133]}, "at_the_core": {"ang_from_the_core's_middle": 2.7, "side": "away from the extra half-plane (stretched)", "clean_site's_Voronoi_volume_percent_over_the_crystal's": 6.4, "electron's_potential_energy_at_the_clean_site_over_the_far_atoms'_eV": -0.33, "nearest_atoms": "12 Si at 2.84–3.54 Å", "host_atoms_that_moved_over_0.3_bonds": 3, "Lowdin_charge_e": 0.16, "moment_added_to_the_cell_muB": 0.0, "atoms": ["Ar 0.00 0.00 0.00", "Si -0.48 -0.02 -2.80", "Si -0.28 -0.05 2.85", "Si 1.02 -1.84 2.04", "Si 0.98 -1.84 -2.18", "Si -0.20 2.41 -1.98", "Si -0.14 2.40 2.17", "Si -2.55 -0.92 -1.88", "Si -1.27 3.08 0.11", "Si 3.31 0.73 -0.07", "Si -2.48 -0.91 2.25", "Si -3.52 -0.12 0.19", "Si 2.95 -0.53 1.89", "Si 2.90 -0.56 -2.02", "Si 0.90 -3.53 0.08", "Si -3.55 2.27 0.15"]}, "in_the_perfect_crystal": {"nearest_atoms": "10 Si at 2.55–2.83 Å", "host_atoms_that_moved_over_0.3_bonds": 0, "Lowdin_charge_e": 0.3, "moment_added_to_the_cell_muB": 0.0, "relaxation_volume_from_the_cell's_pressure_ang3": 25.0, "atoms": ["Ar 0.00 0.00 0.00", "Si -2.40 -0.85 0.00", "Si 0.01 2.55 0.00", "Si 1.21 -0.85 2.07", "Si 1.21 -0.85 -2.07", "Si -2.30 1.63 0.00", "Si 1.16 1.63 1.99", "Si 1.16 1.63 -1.99", "Si -1.15 -1.64 1.99", "Si -1.15 -1.64 -1.99", "Si 2.31 -1.63 0.00"]}}, "run_times": ["r²SCAN relaxation of the host alone in the dipole's cell, with a search for lower electronic states, in our DFT code (624 atoms): 403 s on 32 vCPUs (AMD EPYC).", "a search of a defect's sites and shapes, with the learned potential PET-MAD, 2 runs (576 to 624 atoms): 258 to 406 s each on 16 vCPUs (AMD EPYC).", "r²SCAN relaxation of the defect in the dipole's cell, with a search for lower electronic states, in our DFT code, 12 runs (625 atoms): 29 to 227 s each on one H100.", "relaxations with a learned potential, and not DFT, 10 runs (577 to 625 atoms): 4 to 21 s each on one shared H100.", "r²SCAN relaxation of the host after the guest has left, in the dipole's cell, with a search for lower electronic states, in our DFT code, 6 runs (624 atoms): 31 to 45 s each on one H100.", "HSE06 single point of the defect in the dipole's cell, with a search for lower electronic states, in our DFT code, 3 runs (625 atoms): 52 to 58 s each on one H100.", "HSE06 single point of the host alone in the dipole's cell, with a search for lower electronic states, in our DFT code (624 atoms): 51 s on one H200.", "r²SCAN relaxation of carriers that the clean core traps, in the dipole's cell, with a search for lower electronic states, in our DFT code, 2 runs (624 atoms): 420 to 443 s each on 32 vCPUs (AMD EPYC).", "dielectric-dependent r²SCAN hybrid single point of the defect in the dipole's cell, with a search for lower electronic states, in our DFT code (625 atoms): 68 s on one H100.", "dielectric-dependent r²SCAN hybrid single point of the host alone in the dipole's cell, with a search for lower electronic states, in our DFT code (624 atoms): 70 s on one H100.", "r²SCAN relaxation of the host alone in the perfect supercell, with a search for lower electronic states, in our DFT code (576 atoms): 321 s on 32 vCPUs (AMD EPYC).", "r²SCAN relaxation of the defect in the perfect supercell, with a search for lower electronic states, in our DFT code, 14 runs (577 atoms): 27 to 116 s each on one H100.", "HSE06 single point of the defect in the perfect supercell, with a search for lower electronic states, in our DFT code, 5 runs (577 atoms): 46 to 53 s each on one H100.", "HSE06 single point of the host alone in the perfect supercell, with a search for lower electronic states, in our DFT code (576 atoms): 47 s on one H100.", "dielectric-dependent r²SCAN hybrid single point of the defect in the perfect supercell, with a search for lower electronic states, in our DFT code (577 atoms): 67 s on one H100.", "dielectric-dependent r²SCAN hybrid single point of the host alone in the perfect supercell, with a search for lower electronic states, in our DFT code (576 atoms): 56 s on one H200."]}